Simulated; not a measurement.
{"formula": "Pb2O(CO3)", "space_group": "P2_12_12_1", "property": "Seebeck coefficient against doping and temperature", "of": {"carriers": "electrons"}, "method": {"name": "Boltzmann equation at a constant relaxation time, on HSE06's bands with spin–orbit coupling, as our own script fitted them to its levels and r²SCAN's", "program": "The DFT code and BoltzTraP2 26.3.1", "known_error": "In our only tests with gaps over 1 eV in r²SCAN, on three oxides and TiCoSb, whose gaps reach 2.2 eV, it fell short of all 14 measured coefficients, typically by a third. Our checks add no k-points between the lines that a note describes, so a value can occasionally be off by several times what they show, above all where many bands cross near an edge, as in a supercell."}, "notes": ["Each mass is that of one parabolic band with as many electrons and the same conductivity or Seebeck coefficient.", "The values without an axis are for grains of all orientations side by side.", "While one sign of carrier conducts, the coefficient depends on how the relaxation time changes with energy, and not on its length. The second set of values has scattering in proportion to the density of states, which in doped crystals missed measurements by more, nearly always falling short, and sometimes had the wrong sign.", "The highest power factor is sought among the dopings of 10¹⁷ to 10²¹ per cm³ that give the coefficient the carriers' own sign, and leave the Fermi level within 0.5 eV of the gap.", "Doping only moves the Fermi level in the static crystal's bands, which is crude at 10²¹ per cm³. Phonon drag and polarons are left out, and whether the crystal can be so doped or so heated isn't calculated.", "The remaining notes are on the crystal's structure and ground state.", "The gap in r²SCAN is typically 20 to 30% too narrow, by our tests.", "With spin–orbit coupling a gap in r²SCAN is usually too narrow, so it needn't be nearer the real one than the gap without."], "structure": {"cell": {"a": 5.154, "b": 9.412, "c": 9.29}, "sites": [["Pb", "4a", 0.0116, 0.0479, 0.0745], ["Pb", "4a", 0.0454, 0.2393, 0.6536], ["C", "4a", 0.0093, 0.5037, 0.1069], ["O", "4a", 0.0159, 0.4933, 0.9676], ["O", "4a", 0.0429, 0.8172, 0.0683], ["O", "4a", 0.2072, 0.9997, 0.3264], ["O", "4a", 0.2237, 0.517, 0.1768]], "relaxed_in": "r²SCAN", "starting_structure": "a measured one from the Crystallography Open Database"}, "values": {"net_doping_per_cm3": [1e+18, 1e+19, 1e+20, 1e+21], "seebeck_coefficient_microvolt_per_K": {"300 K": [-588, -391, -209, -78], "600 K": [-695, -497, -302, -123], "900 K": [-738, -540, -343, -151]}, "seebeck_coefficient_with_scattering_by_density_of_states_microvolt_per_K": {"300 K": [-520, -322, -131, -47], "600 K": [-622, -425, -232, -90], "900 K": [-686, -488, -293, -122]}, "seebeck_coefficient_by_axis_microvolt_per_K": {"a": {"300 K": [null, null, null, -100], "600 K": [-751, -552, -352, -141], "900 K": [-768, -569, -370, -164]}, "b": {"300 K": [-570, -373, -188, -51], "600 K": [-664, -466, -271, -94], "900 K": [-713, -515, -318, -132]}, "c": {"300 K": [-572, -375, -191, -78], "600 K": [-685, -487, -294, -125], "900 K": [-735, -537, -340, -151]}}, "conductivity_over_relaxation_time_1e18_per_ohm_m_s": {"300 K": [0.026, 0.26, 2.5, 19], "600 K": [0.02, 0.2, 2.0, 17], "900 K": [0.017, 0.17, 1.7, 15]}, "conductivity_over_relaxation_time_by_axis_1e18_per_ohm_m_s": {"a": {"300 K": [null, null, null, 19], "600 K": [0.015, 0.15, 1.5, 17], "900 K": [0.015, 0.15, 1.5, 15]}, "b": {"300 K": [0.03, 0.3, 2.8, 15], "600 K": [0.019, 0.19, 1.8, 12], "900 K": [0.014, 0.14, 1.3, 10]}, "c": {"300 K": [0.04, 0.39, 3.6, 22], "600 K": [0.027, 0.27, 2.6, 21], "900 K": [0.022, 0.22, 2.1, 19]}}, "fermi_level_above_the_conduction_band_bottom_eV": {"300 K": [-0.11, -0.05, 0.01, 0.12], "600 K": [-0.29, -0.17, -0.05, 0.11], "900 K": [-0.5, -0.32, -0.13, 0.08]}, "conductivity_mass_in_electron_masses": {"300 K": [1.1, 1.1, 1.1, 1.5], "600 K": [1.4, 1.4, 1.4, 1.7], "900 K": [1.7, 1.7, 1.7, 1.9]}, "seebeck_mass_in_electron_masses": {"300 K": [2.1, 2.1, 2.2, 2.7], "600 K": [2.4, 2.4, 2.4, 2.3], "900 K": [2.2, 2.2, 2.2, 2.1]}, "highest_power_factor_over_relaxation_time_1e10_W_per_m_K2_s": {"300 K": 14, "600 K": 28, "900 K": 35}, "doping_at_that_power_factor_per_cm3": {"300 K": 4e+20, "600 K": 5e+20, "900 K": 7e+20}, "seebeck_coefficient_at_that_power_factor_microvolt_per_K": {"300 K": -122, "600 K": -169, "900 K": -182}, "gap_of_these_bands_eV": 4.21}, "ground_state": {"method": "r²SCAN", "program": "dft", "energy_above_hull_meV_per_atom": 0, "magnetic_order": "none"}, "notes_on_the_results": {"notes": ["The bands are r²SCAN's, corrected by a fit to HSE06's own levels at 36 k-points. Near the edges the fit misses a point that is left out of it by about 5 meV, on average.", "The bands have a gap of 4.21 eV, against a gap of 3.57 eV in r²SCAN with spin–orbit coupling.", "Within 0.3 eV of their bottom, the conduction bands have minima at a point near k = (0.12, 0.4, 0) (2 valleys, in one spin–orbit branch), at a point near k = (0.39, 0.29, 0.4) (4 valleys, in one spin–orbit branch, 0.07 eV higher), at a point near k = (0.4, 0.31, 0.5) (4 valleys, in one spin–orbit branch, 0.08 eV higher), at a point near k = (0.4, 0.5, 0.5) (2 valleys, in one spin–orbit branch, 0.12 eV higher) and further off at other points. Here k is in the reciprocal axes of the conventional cell. Valleys with a barrier of under 15 meV between them count as one. Where the coupling parts the spins, a valley that is named for a point may lie beside it. Where two bands cross, the interpolation can make the crossing look like a valley.", "The sums count the calculated bands' states within 1.2 eV of the band edges, with BoltzTraP2's limit on the Fermi function's argument (fd._FD_XMAX) set to 60. For the second set, our script finds the mean squared velocity at each energy in bins of 0.005 meV, on up to eight randomly shifted k-meshes.", "BoltzTraP2 interpolated the bands from 543 k-points that symmetry leaves distinct, and misses further points near the edges by about 1 meV. The crystal's lattice planes lie up to 9.4 Å apart, so each k-point near a band edge was put on a line of 12 across the zone, at right angles to those planes. As a check, the sums were repeated with lines of half as many, and with a Fourier series that is smoother from one line to the next, each time with other random shifts. That changes the given tables of Seebeck coefficients and conductivities by 5% or less, with a coefficient's size taken as at least 86 μV/K and at most 500. Any that it changes by over 5%, or doesn't give, is null, as is an axis's coefficient wherever its conductivity is. So is any mass or power factor that rests on one, or itself changes by over 10%, or whose best doping isn't settled."]}, "run_times": {"this_property": ["r²SCAN+SOC single point with band energies, 9 runs (28 atoms, 24 k-points): from 16 s (bands at 6 k-points) to 3.9 min (bands at 68 k-points) on 16 vCPUs, summing to 14 min.", "Gaussian-process model of a hybrid's correction to the bands, 3 runs: 2 to 4 s each on 4 vCPUs (AMD EPYC), summing to 8 s.", "HSE06+SOC single point with band energies, 4 runs (28 atoms, 8 k-points, light settings): from 5.0 min (bands at 6 k-points) to 6.4 min (bands at 9 k-points) on 32 vCPUs (Intel Xeon), summing to 24 min.", "r²SCAN+SOC single point with band energies, 5 runs (28 atoms, 24 k-points): from 1.8 min to 5.3 min (both of those: bands at 64 k-points) on 16 vCPUs (Intel Xeon), summing to 19 min.", "BoltzTraP2, band interpolation and Boltzmann transport, 3 runs (28 atoms, 44 bands): from 29 s (543 irreducible k-points) to 32 s (417 irreducible k-points) on 4 vCPUs (AMD EPYC), summing to 91 s.", "BoltzTraP2, band interpolation and search for valleys (28 atoms, 44 bands, 231 irreducible k-points): 6 s on 4 vCPUs (AMD EPYC).", "Together these used 22 vCPU-hours."]}}